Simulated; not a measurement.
{"formula": "Mn3Ti3S8", "space_group": "R-3m", "property": "band gap", "method": {"name": "HSE06, without phonons or spin–orbit coupling", "program": "The DFT code, with its own PAW data", "known_error": "In our tests on 44 magnetic insulators of 3d metals, HSE06 missed the measured gap, mostly an edge of absorption, by 0.7 eV on average, and was usually too wide."}, "notes": ["HSE06 can hold up moments and open a false gap in a compound that is really a metal, as many with one d electron or a mixed valence are.", "The remaining notes are on the crystal's structure and ground state.", "Without a U, r²SCAN can turn an insulating sulfide or selenide with moments into a metal, as r²SCAN did GaV₄S₈ in our tests, though most such metals had no gap in HSE06 either.", "r²SCAN can give a metal moments that are too large, or that the real one lacks, and can choose the wrong order."], "caution": "The crystal's structure or ground state is in some doubt; see the notes after the results.", "values": {"band_gap_eV": 0.77, "gap_type": "between opposite spins", "least_direct_gap_eV": null}, "structure": {"cell": {"a": 7.191, "c": 18.092}, "sites": [["Mn", "3a", 0, 0, 0], ["Mn", "6c", 0, 0, 0.3754], ["Ti", "9d", 0.5, 0, 0.5], ["S", "6c", 0, 0, 0.243], ["S", "18h", 0.1568, 0.8432, 0.0886]], "relaxed_in": "r²SCAN", "starting_structure": "a calculated one from the Alexandria database"}, "ground_state": {"method": "r²SCAN", "program": "dft", "energy_above_hull_meV_per_atom": 39, "band_gap_eV": 0.0, "magnetic_order": "ferrimagnetic", "kind_of_order_is_decided_in_this_method": false}, "notes_on_the_results": {"notes": ["The valence top is in the minority spin, and the conduction bottom in the other.", "By itself the majority spin has a gap of 0.97 eV, and the minority spin one of 0.94.", "The band edges were sought over the whole zone, but the least direct gap wasn't.", "HSE06's state is the lowest that the DFT code found in a search among other orbitals, spin states and valences, in the ground state's cell and magnetic order.", "It lies 22 meV per atom below the state that HSE06 reaches without a search, which has no gap.", "Atoms of Ti whose moments are alike in size in r²SCAN, at about 0.45 μB, have from 0.00 to 0.75 μB in it.", "Its electrons have less symmetry than the structure, which wasn't relaxed in that state.", "A distortion would probably widen the gap.", "The search can miss a lower state, and doesn't try orders of the charges or orbitals that need a larger cell.", "The gap is from a k-mesh of 64 points, and changes by under 1% on one of 216.", "The structure was relaxed as a metal's, since r²SCAN leaves it no gap.", "The remaining notes are on the crystal's structure and ground state.", "The magnetic order is undecided, since the lowest states are too close to rank with confidence."]}, "run_times": {"this_property": ["HSE06 single point (14 atoms, 4×4×4 k-mesh, spin-polarised): 55 s on 16 vCPUs (Intel Xeon).", "HSE06 search for a lower state of the electrons (14 atoms, 4×4×4 k-mesh, spin-polarised): 12 min on 16 vCPUs (Intel Xeon).", "HSE06 single point with a search for the band edges (14 atoms, 4×4×4 k-mesh, spin-polarised): 47 s on 16 vCPUs (Intel Xeon).", "HSE06 single point with a search for the band edges, on a denser k-mesh (14 atoms, 6×6×6 k-mesh, spin-polarised): 2.4 min on 16 vCPUs (Intel Xeon).", "Together these used 4.4 vCPU-hours."]}}